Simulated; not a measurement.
{"formula": "Li2Sr8B20O36(B2O5)(OH)2", "space_group": "P-1", "property": "refractive index and optical absorption", "method": {"name": "r²SCAN by independent particles, moved to HSE06's gap, without excitons, local fields, phonons or spin–orbit coupling", "program": "dft", "known_error": "In our tests on 54 crystals with direct gaps over 1.2 eV, it missed the refractive index measured below the gap by 3% on average, while Abbe numbers were about a quarter too high, and absorption near the edge was often only half the measured."}, "notes": ["The onsets share the error of HSE06's gap. In our tests on 19 crystals other than halides to which it gave over 6 eV, HSE06 missed the measured gap, mostly an edge of absorption, by 0.65 eV on average, and was usually too narrow.", "The remaining notes are on the crystal's structure and ground state.", "The gap in r²SCAN is typically 20 to 30% too narrow, by our tests."], "values": {"refractive_index_at_long_wavelengths": 1.63, "electronic_permittivity": 2.65, "refractive_index_at_589_nm": 1.64, "refractive_index_at_589_nm_by_polarisation": {"at 3° from b": 1.61, "nearly perpendicular to the bc plane": 1.65, "nearly perpendicular to the ab plane": 1.66}, "birefringence_at_long_wavelengths": 0.047, "birefringence_at_589_nm": 0.049, "abbe_number": 82, "onset_of_direct_absorption_at_1_per_μm_eV": 7.17, "onset_above_band_gap_eV": 1.07, "onset_of_direct_absorption_at_10_per_μm_eV": 8.39, "direct_absorption_at_589_nm_per_μm": 0, "efficiency_of_an_ideal_solar_cell_0.5_μm_thick_by_direct_absorption_percent": 0.0}, "structure": {"cell": {"a": 6.483, "b": 8.463, "c": 14.874, "alpha": 101.26, "beta": 93.97, "gamma": 90.54}, "sites": [["Li", "2i", 0.3527, 0.6848, 0.974], ["Sr", "2i", 0.0405, 0.5989, 0.7681], ["Sr", "2i", 0.1195, 0.0727, 0.7202], ["Sr", "2i", 0.3556, 0.0251, 0.1186], ["Sr", "2i", 0.4874, 0.619, 0.3954], ["H", "2i", 0.431, 0.0114, 0.5604], ["B", "2i", 0.0394, 0.6806, 0.0775], ["B", "2i", 0.0601, 0.3193, 0.5614], ["B", "2i", 0.1207, 0.9327, 0.9253], ["B", "2i", 0.1585, 0.2355, 0.3965], ["B", "2i", 0.2081, 0.7073, 0.5639], ["B", "2i", 0.2358, 0.3441, 0.0412], ["B", "2i", 0.3237, 0.3528, 0.8792], ["B", "2i", 0.3605, 0.7328, 0.1966], ["B", "2i", 0.3686, 0.9916, 0.3268], ["B", "2i", 0.464, 0.4469, 0.19], ["B", "2i", 0.4724, 0.2752, 0.3198], ["O", "1a", 0, 0, 0], ["O", "2i", 0.0247, 0.3431, 0.0164], ["O", "2i", 0.0274, 0.9106, 0.8393], ["O", "2i", 0.0714, 0.7517, 0.6288], ["O", "2i", 0.0964, 0.3232, 0.8575], ["O", "2i", 0.1198, 0.3447, 0.6504], ["O", "2i", 0.1506, 0.6939, 0.4709], ["O", "2i", 0.1997, 0.3102, 0.495], ["O", "2i", 0.206, 0.0671, 0.3808], ["O", "2i", 0.2439, 0.7076, 0.0989], ["O", "2i", 0.2625, 0.3259, 0.3385], ["O", "2i", 0.2692, 0.866, 0.2539], ["O", "2i", 0.2976, 0.335, 0.1296], ["O", "2i", 0.3188, 0.896, 0.9474], ["O", "2i", 0.3489, 0.5863, 0.2318], ["O", "2i", 0.372, 0.5136, 0.865], ["O", "2i", 0.3727, 0.343, 0.9771], ["O", "2i", 0.4081, 0.6751, 0.5837], ["O", "2i", 0.4281, 0.2266, 0.8212], ["O", "2i", 0.4378, 0.6319, 0.7403], ["O", "2i", 0.4768, 0.0879, 0.6151], ["O", "2i", 0.489, 0.1049, 0.2866]], "relaxed_in": "r²SCAN", "starting_structure": "a calculated one from the Materials Project"}, "ground_state": {"method": "r²SCAN", "program": "dft", "energy_above_hull_meV_per_atom": 0, "magnetic_order": "none"}, "notes_on_the_results": {"notes": ["Every transition is moved up by 1.18 eV, which makes the least direct gap 6.11 eV, as in HSE06. That is also its band gap, to within 0.02 eV.", "The transition across r²SCAN's least direct gap, at Γ, is weak: its Kane energy 2|p|²/m is 0.01 eV, as a mean over polarisations. The first transition at that point whose mean Kane energy is 1 eV or more lies 2.75 eV higher.", "Direct absorption that is under 1 per μm, but can still matter in a thick piece, begins at the least direct gap of 6.11 eV.", "Some polarisation reaches 1 per μm at 6.97 eV, and at 7.67 eV all of them do, a spread of 0.70 eV. The first polarisation lies at 49° from b and the last at 30° from b, 67° apart. In between, the strongest absorption falls back to 0.98 per μm, at 7.07 eV.", "Up to 13 eV, the mean ε₂, smoothed by 0.1 eV, has a peak of 2.7 at 11.1 eV."]}, "run_times": {"this_property": ["HSE06 single point with band energies (77 atoms, 9 k-points, bands at 8 k-points): 47 s on 32 vCPUs (AMD EPYC).", "r²SCAN single point with independent-particle optics (77 atoms, 24 k-points, 12-point k-mesh for the optics, 436 bands, k·p interpolation between the k-points): 1.7 min on 16 vCPUs (AMD EPYC).", "r²SCAN single point with independent-particle optics (77 atoms, 24 k-points, 1 k-point for the optics, 167 empty bands): 57 s on 16 vCPUs (AMD EPYC).", "Together these used 68 vCPU-minutes."]}}